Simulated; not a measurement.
{"formula": "AgCd2InS4", "space_group": "I-42m", "property": "point defect", "of": {"defect": "Cd on Ag's site"}, "method": {"name": "HSE06 supercell at one k-point, with the atoms held where r²SCAN+rVV10 left them after a search in PBEsol, and corrected for its size", "program": "VASP 6.6.1, with our DFT code for the band gap and the permittivities, and pydefect 0.10.1 for the correction", "known_error": "This sort of defect wasn't checked systematically, but donors' levels deeper than 0.1 eV were 0.3 eV from measured ones on average, and anion vacancies' 0.5 eV."}, "notes": ["Charges from +1 to −1 were calculated, in a supercell of 48 atoms whose images lie 10.9 Å apart. There, at one mean-value k-point, away from Γ, VASP relaxed eight defect structures with PBEsol, and then, with r²SCAN+rVV10, the best at each charge that the defect held. A relaxation stops, often at its first step in the second functional, once it is predicted to gain under 4 meV more in the first or 8 meV in the second, and that gain is counted. One that runs out of steps may have up to 50 meV left. The size correction (after Kumagai and Oba) uses a static permittivity of 9.1 to 9.3 by axis.", "Only the nearest neighbours are listed, so longer bonds may be left out.", "A shallow level's depth isn't the hybrid's own, since the model takes its mass and permittivity from the study in r²SCAN.", "The remaining notes are on the crystal's structure and ground state.", "r²SCAN+rVV10 puts Cu's and Ag's filled d levels too high, so such a compound's gap is typically 0.6 to 1.1 eV too narrow, and can close."], "caution": "Some of these results are doubtful; see the notes after them.", "values": {"host_band_gap_eV": 1.76, "stable_charges": [1, 0], "transition_levels": [{"charges": "+1/0", "above_valence_band_eV": 1.74, "below_conduction_band_eV": 0.03, "kind": "shallow donor"}]}, "structure": {"cell": {"a": 5.864, "c": 11.463}, "sites": [["Ag", "2a", 0, 0, 0], ["Cd", "4d", 0, 0.5, 0.25], ["In", "2b", 0, 0, 0.5], ["S", "8i", 0.2444, 0.2444, 0.377]], "relaxed_in": "r²SCAN+rVV10", "starting_structure": "a calculated one from the Alexandria database"}, "ground_state": {"method": "r²SCAN+rVV10", "program": "our DFT code", "energy_above_hull_meV_per_atom": 5, "magnetic_order": "none"}, "notes_on_the_results": {"notes": ["VASP then ran HSE06 on two of the defect's structures and on the perfect cell, with the atoms held. Those are the states that were stable in r²SCAN or might become so, and the hybrid hasn't tested any other charge. The valence-band top is the perfect cell's highest level, moved by r²SCAN's step from its k-point to the true top, and the gap of 1.8 eV is HSE06's by our DFT code.", "As the Fermi level rises through the gap, the defect's charge goes from +1 to 0. (+1/0) is shallow: no deeper state of its electron was found, and a hydrogen-like model with a calculated band mass of 0.16 free-electron masses binds it by roughly 0.025 eV. No negative state was found to be stable in the gap.", "Counting from the valence-band top, the study from r²SCAN+rVV10's energies, in the same gap, has (+1/0) shallow, about 0.025 eV from the conduction-band bottom by a hydrogen-like model.", "At a charge of +1, it has 4 S at 2.54 Å, where Ag had 4 S at 2.55 Å.", "In HSE06 some of the charge is in a band at a charge of 0, so that state is left out.", "At a charge of −1 the extra electrons spread widely from each of the search's usual starting structures that settled in PBEsol, whose conduction band lies too low. So four distorted starting structures were relaxed again at a k-point where that band lies 0.65 eV higher. The lowest structure that kept those electrons localised wasn't the best at that charge back at the usual k-point. A DX centre isn't ruled out.", "These further numbers aren't settled. A state at a charge of 0 isn't counted, since some of the charge is in a band. If it is counted, then by HSE06's own states, at +1 and 0, (+1/0) lies 0.58 eV inside the conduction band. The energy of so spread an electron depends on the cell. At its one k-point, the perfect crystal's lowest empty level lies 0.95 eV above the conduction-band bottom, and the electron gains up to 0.11 eV by exchange with itself."]}, "run_times": {"this_property": ["Our DFT code, r²SCAN single point, 2 runs (8 atoms): 9 s (75 k-points) and 10 s (200 k-points) on 4 vCPUs (AMD EPYC).", "Our DFT code, r²SCAN single point with band energies, 3 runs (8 atoms): from 7 s (75 k-points, bands at 3 k-points) to 15 s (75 k-points, bands at 49 k-points) on 4 vCPUs (AMD EPYC), summing to 32 s.", "Our DFT code, HSE06 single point (8 atoms, 75 k-points): 25 s on 16 vCPUs (AMD EPYC).", "Our DFT code, r²SCAN DFPT Γ-point phonons, permittivity and Born charges with their ground state (8 atoms, 147 k-points, 8×8×8 k-mesh for the density and further k-points of its own for the field's response): 71 s on 16 vCPUs (AMD EPYC).", "pydefect, finite-size charge corrections, 10 runs: 2 to 3 s each on 4 vCPUs, summing to 29 s.", "Its runs, timed or not, include those on the perfect crystal, and the semilocal search for the defect's structures."]}}